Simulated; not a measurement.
{"defect": "one of the stack's own Si–Si bonds", "passivant": "2 F", "place": "1.0 Å into the Si from interface 1, Si(001) under Si₄O₅N₂", "stack": "Si₄O₅N₂ on Si(001)", "series": ["the passivants of one bond (at Si109–Si110, one of the stack's own Si–Si bonds) in a stack of Si₄O₅N₂ on Si(001), by the passivant"], "model": "The clean cell has 236 atoms and is 11.5 × 11.5 Å in the plane. It repeats 18 Å of Si and 11 Å of amorphous Si₄O₅N₂, with no vacuum. In the plane the Si has r²SCAN's lattice constant (a = 5.444 Å). The film is one small, fully bonded network of about 2.4 g/cm³, which stands in for the glass. The channel's atoms with one, two and three bonds to O or N number 4, 4 and 1 at interface 1, and 4, 5 and 3 at interface 2. The cell is one of 48 networks that were annealed by switching bonds under a model of springs, with six H atoms on chosen sorts of site. The learned potential PET-MAD relaxed the lowest, and r²SCAN chose among eight for a low energy, a clean gap, a small field in the channel and a usual density. The cell was aged until 47 anneals and pushes with PET-MAD proposed nothing that r²SCAN put 0.01 eV lower. r²SCAN then relaxed its atoms and its period. A real interface has many local structures, and this is only one.", "method": "Plane-wave PAW DFT in our DFT code, with waves that fade out about a cutoff of 510 eV and end at 561, the one k-point (¼, ¼, ¼) and 0.01 eV of Gaussian smearing. The meta-GGA r²SCAN and the screened hybrid HSE06 each relaxed all the atoms, at a fixed lattice. The learned potential PET-MAD, which knows no charge, relaxed 44 starts of the bare defect and 54 with the passivant, and proposed their forms. Rough neutral single points, and then the relaxed states' orbitals, suggested which charges could be stable with the Fermi level between about -1.6 and 2.7 eV on HSE06's scale below. No charge past ±4 was tried, nor past ±2 in a cell that differs from the clean one only by an O atom or an added H. r²SCAN relaxed the likeliest forms, and any that were built by rule, with the charge +2, +1 or 0 when bare and +2, +1 or 0 with the passivant. In each charge that the bare defect or the passivated one held, it also relaxed any new form among the lowest two that another learned potential found from those forms and 32 or more distortions. For the bare and the passivated defect that search had two rounds, whose starts and forms are counted together, repeats included. The second had more and other distortions, and handed up to twice as many forms to r²SCAN. HSE06 relaxed the lowest of them, and further starts. Each charge's lowest state was then solved again with a free spin and a search for lower electronic states. A charge counts only if it stays at the defect, and its periodic images are removed by this study's own solution of Komsa and Pasquarello's model for layered dielectrics. The single points are only of the charges that HSE06 holds. So small a cell can't show a shallow level. A layer's band edges are calculated apart, in the same functional on a k-mesh, and lined up by the potential at its inner atoms. They are the bulk material's, and lack a thin layer's confinement, though a monolayer's are those of the lone sheet. A crystal's have r²SCAN's shift from spin–orbit coupling, which nothing else has, and a glass's lie in the tails of its bands. No energy has vibrations or temperature.", "known_errors": "Against 10 measured activation energies of H₂'s reaction with dangling bonds and of the H's loss, with zero-point terms, HSE06 was 0.35 eV off on average (16% of their size). That missed our marks, but beat predicting no change between like cases. The others' mean misses were: HISS 0.36 eV (17%), r²SCAN 0.39 eV (18%). At the Si and Ge of a channel, its barriers counted from H₂ in the gas were on average 0.33 eV too low (21%), and its energies to free an H atom 0.48 eV too high (18%). Some of the measured barriers count from H₂ dissolved in the oxide, which could move that first error by 0.1 eV (6%) either way. Those are all in Si, SiGe, SiC or SiO₂, and no other material's, passivant's or step's energy was checked. r²SCAN's anharmonic X–H stretches were on average 2.6% from 12 measured ones, some of them on free surfaces. That failed our check, as it did no better between like cases than predicting no change. Against 10 measured levels of dangling bonds at Si and SiC under SiO₂, HSE06 was 0.58 eV off on average (28% of the gap). That failed our check, as it did no better between like cases than predicting no change. On Si its +1/0 levels were on average 0.31 eV too low (28%), and its 0/−1 levels 0.13 eV too high (12%). On SiC those of a C adatom over a second-layer C, which may not be the measured centre, were 2.01 eV too high (62%). Against 46 measured levels of main-group defects in bulk crystals, placed in the middle of such stacks' channels, HSE06 gave a value for 43, and was 0.13 eV off on average (7% of the gap). That missed our marks, but beat predicting no change between like cases. Against 24 measured levels of transition metals placed likewise, HSE06 was 0.18 eV off on average (13% of the gap). That passed our check. Against 9 measured levels in insulators, which are less surely assigned, HSE06 gave a value for 7, and was 0.54 eV off on average (8% of the insulator's calculated gap), mostly too low. That missed our marks, but beat predicting no change between like cases. Against 36 measured valence offsets at insulators, HSE06 was 0.73 eV off on average (36% of their size), mostly too low. That missed our marks, but beat predicting no change between like cases. HSE06's isotropic hyperfine couplings were a median of 22% from 9 measured ones. That missed our marks, but beat predicting no change between like cases. A 4×4 k-mesh moved r²SCAN's formation energies of seven defects by up to 0.03 eV (about 1%) in a stack on Si that is 12 Å wide, and a Si vacancy's by 0.18 eV (about 5%) in one of 11 Å. The search for forms had one round unless the method says two, and it can miss a lower one, above all in a glass. After one round, a harder search put some charge over 0.1 eV lower in r²SCAN in 18 of 70 random defects, by 0.55 eV on average (19% of those formation energies) and up to 1.3. After two, a third round did so in 8 of 50 others, by 0.47 eV on average (23% of those formation energies) and up to 1.0. A state with fewer than two unpaired electrons had our DFT code's light search for lower electronic states, and its standard one lowered none of 180 such states. In 139 defects, VASP's r²SCAN levels on the same structures differed by 0.02 eV on average (0.8% of the first layer's HSE06 gap). In 73 cases drawn at random, a wider search from another seed found a passivated form over 0.1 eV lower in r²SCAN for 21, by up to 3.44 eV (74% of its binding energy). In 69 cases, VASP's r²SCAN binding energy on the same structures differed by 0.03 eV on average (0.5%).", "notes": ["The lone interstitial: In HSE06's charge +1 it brings the new bonds Si75–F237 and Si84–F237. In HSE06's charge −1 it brings the new bond Si82–F237.", "Bare: At a level outside the gap of Si, one of the two charges would in time give its carrier to those bands. It stays at the defect here, since this thin cell's gap is wider or its own atoms hold it.", "With the passivant: Other charges were tried only in r²SCAN, which gave none that HSE06 took up. This cell can't show a shallow level."], "conventions": "Edges, levels and orbitals count from each functional's own valence edge of Si, where that layer comes nearest to the bare defect, though a lone interstitial inside that layer counts from the edge at its own place. A built-in field makes that edge vary with depth, which moves any energy that changes the charge. A binding energy is what it takes to remove the passivant, and a reaction energy is negative where passivation gives energy off. An energy at an edge or at mid-gap has the Fermi level there in Si, and each defect in its lowest held charge. Atoms keep their numbers in the clean stack, added ones follow those, and z runs across the layers. Each near atom is at its periodic image nearest the defect, so a bond may cross the cell's edge. An IAO charge is an atom's charge in our DFT code's intrinsic atomic orbitals.", "band_edges_eV": {"HSE06": {"Si": {"valence": 0.0, "conduction": 1.13}, "amorphous Si₄O₅N₂": {"valence": -2.5, "conduction": 3.51}}, "HISS": {"Si": {"valence": 0.0, "conduction": 1.41}, "amorphous Si₄O₅N₂": {"valence": -2.82, "conduction": 4.04}}, "TASK": {"Si": {"valence": 0.0, "conduction": 1.0}, "amorphous Si₄O₅N₂": {"valence": -2.38, "conduction": 4.25}}, "r²SCAN": {"Si": {"valence": 0.0, "conduction": 0.76}, "amorphous Si₄O₅N₂": {"valence": -2.1, "conduction": 2.94}}, "G₀W₀ from HSE06, in the bulk crystal, on HSE06's scale, with no like correction to the defect's levels": {"known_error": "G₀W₀'s edges aren't shown to be better than the hybrids'. It has no vertex terms or vibrations, its gap of Si is 1.41 eV, or 26% over the 1.12 measured at room temperature, and a start from r²SCAN made seven crystals' gaps 6 to 15% narrower.", "Si": {"valence": -0.55, "conduction": 0.86}}}, "binding_energy_eV": {"against 2 free F atoms": {"with both in charge 0": {"HSE06": 9.11, "HISS": 9.38, "r²SCAN": 9.56}, "at the valence edge": {"HSE06": 9.11, "HISS": 9.38, "r²SCAN": 9.56}, "at mid-gap": {"HSE06": 9.11, "HISS": 9.38, "r²SCAN": 9.56}, "at the conduction edge": {"HSE06": 9.11, "HISS": 9.38, "r²SCAN": 9.56}}, "against 2 separate atoms of interstitial F, as found at one place 5.3 Å into the Si": {"at the valence edge, where HSE06 gives that the charge +1": {"HSE06": 2.32, "r²SCAN": 2.84}, "at mid-gap, where HSE06 gives that the charge +1": {"HSE06": 3.44, "r²SCAN": 3.6}, "at the conduction edge, where HSE06 gives that the charge −1": {"HSE06": 3.73, "r²SCAN": 3.97}}}, "reaction_energy_at_mid-gap_eV": {"exchanging atoms with F₂ molecules": {"HSE06": -7.55, "HISS": -8.09, "r²SCAN": -7.85}, "from 2 HF, giving off H₂": {"HSE06": -1.74, "HISS": -2.0, "r²SCAN": -2.22}}, "effect on the gap of Si": {"bare, it is neutral across the gap; with the passivant, it is neutral across the gap": ["HSE06", "HISS", "r²SCAN"]}, "lowest_held_charges_as_the_Fermi_level_rises_through_that_gap": {"bare": {"HSE06": ["0"], "HISS": ["0"], "TASK": ["0"], "r²SCAN": ["0"]}, "passivated": {"HSE06": ["0"], "HISS": ["0"], "r²SCAN": ["0"]}}, "charge_transition_levels_eV": {"bare": {"+2/0": {"HSE06": -0.66, "HISS": -0.54, "TASK": -1.04, "r²SCAN": -0.81}}, "passivated": "No deep level was found."}, "agreement_of_the_functionals": {"spread_of_the_binding_energy_at_mid-gap": "0.45 eV, or 5% of HSE06's binding energy", "all_give_the_reaction_with_the_elements_one_sign": true, "all_give_one_effect_on_the_gap": true}, "bare_at_mid-gap_in_HSE06": [{"charge": "0", "net_spin_moment_mu_B": 0, "atoms": [{"atom": "Si109", "bonds_angstrom": {"O222": 1.649, "Si105": 2.386, "Si100": 2.439, "Si110": 2.507}, "bond_angles_degrees": [102.0, 105.7, 106.0, 107.1, 116.7, 117.7], "iao_charge": 0.55, "iao_charge_in_the_clean_stack": 0.55}, {"atom": "Si110", "bonds_angstrom": {"O224": 1.648, "Si101": 2.339, "Si102": 2.379, "Si109": 2.507}, "bond_angles_degrees": [102.0, 104.2, 105.6, 110.6, 111.3, 122.6], "iao_charge": 0.55, "iao_charge_in_the_clean_stack": 0.55}], "distances_across_the_defect_angstrom": {"Si109–Si110": 2.51}, "largest_move_of_a_host_atom_angstrom": {"within 5 Å": 0.0, "beyond": 0.01}, "included_correction_for_periodic_images_eV": 0.0}], "passivated_in_HSE06": [{"charge": "0", "net_spin_moment_mu_B": 0, "atoms": [{"atom": "F237", "bonds_angstrom": {"Si109": 1.64}, "iao_charge": -0.53}, {"atom": "F238", "bonds_angstrom": {"Si110": 1.648}, "iao_charge": -0.56}, {"atom": "Si109", "bonds_angstrom": {"O222": 1.623, "F237": 1.64, "Si105": 2.359, "Si100": 2.397}, "bond_angles_degrees": [98.1, 98.7, 98.8, 111.6, 114.7, 127.2], "iao_charge": 1.06, "iao_charge_in_the_clean_stack": 0.55}, {"atom": "Si110", "bonds_angstrom": {"O224": 1.616, "F238": 1.648, "Si101": 2.321, "Si102": 2.353}, "bond_angles_degrees": [93.6, 95.9, 100.9, 112.0, 117.6, 126.5], "iao_charge": 1.09, "iao_charge_in_the_clean_stack": 0.55}], "distances_across_the_defect_angstrom": {"Si109–Si110": 3.91}, "new_bonds_angstrom": {"Si109–F237": 1.64, "Si110–F238": 1.65}, "broken_bonds_angstrom": {"Si109–Si110": 3.91}, "largest_move_of_a_host_atom_angstrom": {"within 5 Å": 0.93, "beyond": 0.09}, "included_correction_for_periodic_images_eV": 0.0, "near_atoms_angstrom": {"Si110": [-0.02, 1.14, -0.12], "F237": [-0.07, -1.14, 0.2], "O224": [-0.37, 1.01, 1.46], "Si101": [-1.9, 0.79, -1.44], "Si102": [2.09, 0.85, -1.11], "Si109": [0.01, -2.77, 0.06], "F238": [0.08, 2.78, -0.14], "Si169": [0.1, 1.69, 2.84], "Si92": [-1.89, -1.2, -2.64], "O231": [-2.12, -1.2, 2.55], "O222": [0.3, -3.14, 1.61], "O223": [1.7, 2.0, 2.65], "Si105": [1.97, -2.93, -1.25], "Si100": [-2.03, -3.11, -1.15], "Si94": [2.04, 2.84, -2.45], "Si91": [-1.91, 2.83, -2.6], "N129": [-0.52, 3.33, 3.12], "Si180": [0.2, -3.68, 3.14], "H119": [-0.01, -4.88, 0.01], "Si112": [0.02, 5.15, 0.05], "Si103": [-1.91, 4.71, -1.16], "Si104": [2.02, 4.83, -1.15], "Si118": [0.12, 4.84, 2.41]}}], "higher_forms_with_the_passivant": {"charge 0": {"HSE06": [{"eV_higher": 0.15, "net_spin_moment_mu_B": 0, "new_bonds_angstrom": {"Si109–H119": 1.54, "Si110–F238": 1.63, "Si112–F237": 1.67}, "broken_bonds_angstrom": {"Si109–Si110": 3.99, "Si112–H119": 1.98}}], "r²SCAN": [{"eV_higher": 0.13, "net_spin_moment_mu_B": 0, "new_bonds_angstrom": {"Si109–H119": 1.54, "Si110–F238": 1.63, "Si112–F237": 1.68}, "broken_bonds_angstrom": {"Si109–Si110": 3.99, "Si112–H119": 1.95}}, {"eV_higher": 0.52, "net_spin_moment_mu_B": 0, "new_bonds_angstrom": {"Si109–F237": 1.65, "Si110–F238": 1.65}, "broken_bonds_angstrom": {"Si109–Si110": 3.55}}, {"eV_higher": 1.27, "net_spin_moment_mu_B": 0, "new_bonds_angstrom": {"Si102–F238": 1.75, "Si109–F237": 1.94, "Si110–F237": 1.72}, "broken_bonds_angstrom": {"Si109–Si110": 3.57}}, {"eV_higher": 1.37, "net_spin_moment_mu_B": 0, "new_bonds_angstrom": {"Si100–H119": 1.61, "Si109–Si112": 2.44, "Si109–H119": 1.67, "Si110–F237": 1.77, "Si110–F238": 1.71}, "broken_bonds_angstrom": {"Si100–Si109": 3.1, "Si109–Si110": 4.67, "Si112–H119": 3.38}}]}}, "charges_tried_and_not_held_with_the_passivant": {"r²SCAN": {"+2": "a hole lay in the stack's own filled states, wholly or in part", "+1": "a hole lay in the stack's own filled states, wholly or in part"}}, "run_times": ["r²SCAN relaxation in our DFT code, 46 runs (236 to 238 atoms): 60 to 500 s each on 16 vCPUs (AMD EPYC, AMD EPYC 9755, AMD EPYC 9R45, Intel Xeon, Intel Xeon 6975P-C).", "search of the defect's forms with the learned potential PET-MAD, 6 runs (236 to 238 atoms): 198 to 363 s each on 16 vCPUs (AMD EPYC, Intel Xeon).", "r²SCAN single point with a search for lower states in our DFT code, 7 runs (236 to 238 atoms): 93 to 426 s each on 16 vCPUs (AMD EPYC, AMD EPYC 9755, Intel Xeon).", "r²SCAN rough single points on the proposed forms in our DFT code, 14 runs (236 to 238 atoms): 30 to 381 s each on 16 vCPUs (AMD EPYC, AMD EPYC 9755, Intel Xeon, Intel Xeon 6975P-C).", "relaxations with a learned potential, and not DFT, 12 runs (236 to 238 atoms): 4 to 12 s each on one shared H100.", "HSE06 relaxation in our DFT code, 6 runs (236 to 237 atoms): 197 to 3,247 s each on 16 vCPUs (AMD EPYC, Intel Xeon).", "HSE06 single point with a search for lower states in our DFT code, 3 runs (236 atoms): 27 to 29 s each on one H200.", "HSE06 relaxation in our DFT code, 3 runs (236 atoms): 20 to 39 s each on one H200.", "HISS single point with a search for lower states in our DFT code, 3 runs (236 atoms): 41 to 48 s each on one H200.", "TASK single point with a search for lower states in our DFT code, 3 runs (236 atoms): 90 to 358 s each on 16 vCPUs (AMD EPYC, Intel Xeon).", "HSE06 relaxation in our DFT code, 2 runs (238 atoms): 14 to 15 s each on one H100.", "HSE06 single point with a search for lower states in our DFT code (238 atoms): 30 s on one H100.", "HISS single point with a search for lower states in our DFT code (238 atoms): 78 s on one H100.", "HSE06 single point with a search for lower states in our DFT code, 3 runs (237 atoms): 646 to 1,071 s each on 32 vCPUs (Intel Xeon)."]}